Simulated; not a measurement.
{"pair": "Ga–Ba", "atomic_numbers": [31, 56], "series": ["Short-range repulsion between Ga and another atom", "Short-range repulsion between Ba and another atom"], "about": "The energy of two neutral atoms as they're pushed together, over that of the separate atoms in the same method. It sets how an ion scatters and slows in plasma etching, sputtering and implantation. Each value is that of the lowest electronic state found with the nuclei at rest. A real collision can be too fast to stay in that state, and can eject electrons, and in a solid the neighbours change the last few eV.", "method": "All-electron calculations in PySCF, spin-unrestricted, with scalar relativity (spin-free X2C), Gaussian nuclei, density fitting and no spin–orbit coupling. The basis is Dyall's uncontracted all-electron triple-zeta one, to which we added even-tempered diffuse functions, and d and f functions in its gaps. It has no counterpoise correction. Of the functionals, r²SCAN is the main one, and only ωB97M-V has a term for dispersion.", "search": "At each distance r²SCAN searched the spins and the numbers of filled σ, π, δ and φ orbitals, in the like double-zeta basis, with real orbitals and the symmetry C2v. It moved one electron at a time, tried the neighbouring distances' configurations and orbitals, and tried opposite spins on the two atoms. The other methods ranked up to twelve of its configurations within 2 eV of its lowest, in that basis. Its own lowest few and each of theirs were then run in the triple-zeta basis, where each method gives its lowest. They all start from r²SCAN's orbitals, so they can miss a state that it puts higher or lacks, as where Hartree–Fock would part the two spins further, or slide into another of the same symmetry. No solution's stability was tested, so one may be a saddle point, and too high. For each free atom, up to eight within 2 eV were run in every method. A d-block atom was also run from every high-spin filling of its s and d orbitals, and of their hybrids. Under about 100 eV, Hartree–Fock then made a like search of its own for the pair, and gives the lower of its two results. MP2 and CCSD(T) weren't run on that search's states.", "correlated_methods": "CCSD(T) is unrestricted MP2 in the triple-zeta basis, plus the difference between CCSD(T) and MP2 in the double-zeta one, without its highest empty orbitals. For the pair it's the lowest over the configurations that are lowest in r²SCAN, ωB97M-V or MP2. A run with an amplitude over 0.6 has broken down, and isn't counted, for the pair or for an atom. CCSD(T) also needs the same Hartree–Fock determinant in both bases. So under 100 eV it isn't given where a jump in the difference between their MP2 correlation energies suggests otherwise, as at about 0.2% of points. MP2 and CCSD(T) correlate the outer 23 of the 87 electrons, and are given only at distances where a gap still lies between those and the rest. In MP2 tests of four heavy pairs that freeze shallow shells, that raised the repulsion by up to 4% at 20 to 110 eV, and by up to 16% at a few eV.", "formulas": "ZBL, Kr–C and Molière aren't calculations of this pair. They're the general screened Coulomb formulas that simulators of sputtering and implantation use, with the last two on Firsov's screening length, as in SDTrimSP's manual (Mutzke et al., report IPP 2019-02).", "numerical_checks": "A sample of 89 pairs was searched again, about twice as widely. Atoms with open d shells are the hardest to search, and there is one such atom in 39 of those pairs, and two in 14. Of the sample's 1845 distances, the second search was over 0.05 eV lower at 5 (at worst by 0.08 eV, for Mg–La at 2.2 Å, or 4% of its energy of 2.11 eV), and the first at 4 (at worst by 0.12 eV, for Br–Zr at 2 Å, or 7.1% of its energy of -1.67 eV). At 24 test geometries of 12 pairs, a much finer grid, exact integrals on the same density, and dropping fewer nearly dependent functions each moved r²SCAN's repulsion by at most 0.004 eV, and at most 0.7%.", "lab_check": "This sort of pair hasn't been checked against measurements, which we have only for pairs of noble gases. Pairs of noble gases missed our check against 26 curves of 14 pairs, which were fitted to the scattering of fast beams between 1954 and 1974, and mostly come from one review (Leonas, Sov. Phys. Usp. 15, 266 (1973)). At the middles of those curves, from 0.4 to 78 eV, r²SCAN's closest approach is off by a mean 5.4% (the mark was 5%, the signed mean is +3.7% and the worst 13%), CCSD(T)'s by 5.4% and the ZBL formula's by 9.7%. In its changes between pairs, of a mean 0.61 Å, r²SCAN is off by 21% (the mark was a third), with the right sign in 219 of the 222 over 0.1 Å.", "free_atoms_in_r²SCAN": {"Ga": {"spin": 1, "highest_filled_level_eV": -3.18}, "Ba": {"spin": 0, "highest_filled_level_eV": -3.21}}, "energies_eV": [{"distance_Å": 0.3, "r²SCAN": 10167.9, "LDA": 10143.0, "PBE0": 10162.5, "ωB97M-V": 10168.4, "Hartree–Fock": 10181.3, "ZBL": 10625.0, "Kr–C": 10080.7, "Molière": 10702.6}, {"distance_Å": 0.35, "r²SCAN": 6877.7, "LDA": 6857.2, "PBE0": 6874.6, "ωB97M-V": 6879.7, "Hartree–Fock": 6893.5, "ZBL": 7118.3, "Kr–C": 6743.5, "Molière": 7489.9}, {"distance_Å": 0.4, "r²SCAN": 4796.4, "LDA": 4779.9, "PBE0": 4794.3, "ωB97M-V": 4798.7, "Hartree–Fock": 4811.0, "MP2": 4808.1, "CCSD(T)": 4808.7, "ZBL": 4935.9, "Kr–C": 4658.0, "Molière": 5405.4}, {"distance_Å": 0.45, "r²SCAN": 3365.7, "LDA": 3353.2, "PBE0": 3364.6, "ωB97M-V": 3368.3, "Hartree–Fock": 3377.8, "MP2": 3375.0, "CCSD(T)": 3375.3, "ZBL": 3518.1, "Kr–C": 3301.7, "Molière": 3987.4}, {"distance_Å": 0.5, "r²SCAN": 2429.4, "LDA": 2418.8, "PBE0": 2429.0, "ωB97M-V": 2432.2, "Hartree–Fock": 2441.8, "MP2": 2438.1, "CCSD(T)": 2438.6, "ZBL": 2564.4, "Kr–C": 2391.1, "Molière": 2989.1}, {"distance_Å": 0.6, "r²SCAN": 1363.5, "LDA": 1355.8, "PBE0": 1363.9, "ωB97M-V": 1366.9, "Hartree–Fock": 1374.6, "MP2": 1371.2, "CCSD(T)": 1371.9, "ZBL": 1435.6, "Kr–C": 1320.4, "Molière": 1737.9}, {"distance_Å": 0.7, "r²SCAN": 809.2, "LDA": 803.4, "PBE0": 809.8, "ωB97M-V": 812.3, "Hartree–Fock": 819.5, "MP2": 816.4, "CCSD(T)": 817.1, "ZBL": 847.1, "Kr–C": 768.7, "Molière": 1042.8}, {"distance_Å": 0.8, "r²SCAN": 487.1, "LDA": 482.6, "PBE0": 488.0, "ωB97M-V": 489.9, "Hartree–Fock": 496.4, "MP2": 492.5, "CCSD(T)": 493.4, "ZBL": 519.7, "Kr–C": 465.2, "Molière": 639.4}, {"distance_Å": 0.9, "r²SCAN": 298.1, "LDA": 294.6, "PBE0": 299.0, "ωB97M-V": 300.4, "Hartree–Fock": 305.7, "MP2": 301.7, "CCSD(T)": 302.5, "ZBL": 328.7, "Kr–C": 289.7, "Molière": 398.5}, {"distance_Å": 1.0, "r²SCAN": 189.3, "LDA": 186.7, "PBE0": 190.2, "ωB97M-V": 191.3, "Hartree–Fock": 195.6, "MP2": 191.8, "CCSD(T)": 192.5, "ZBL": 213.3, "Kr–C": 184.3, "Molière": 251.4}, {"distance_Å": 1.1, "r²SCAN": 124.8, "LDA": 122.7, "PBE0": 125.7, "ωB97M-V": 126.6, "Hartree–Fock": 130.3, "MP2": 126.7, "CCSD(T)": 127.4, "ZBL": 141.4, "Kr–C": 119.2, "Molière": 160.3}, {"distance_Å": 1.2, "r²SCAN": 84.38, "LDA": 82.7, "PBE0": 85.23, "ωB97M-V": 85.97, "Hartree–Fock": 89.36, "MP2": 85.9, "CCSD(T)": 86.6, "ZBL": 95.64, "Kr–C": 78.0, "Molière": 103.0}, {"distance_Å": 1.3, "r²SCAN": 57.75, "LDA": 56.34, "PBE0": 58.55, "ωB97M-V": 59.2, "Hartree–Fock": 62.38, "MP2": 59.05, "CCSD(T)": 59.75, "ZBL": 65.84, "Kr–C": 51.55, "Molière": 66.68}, {"distance_Å": 1.4, "r²SCAN": 39.68, "LDA": 38.5, "PBE0": 40.44, "ωB97M-V": 41.01, "Hartree–Fock": 43.99, "MP2": 40.86, "CCSD(T)": 41.52, "ZBL": 46.06, "Kr–C": 34.33, "Molière": 43.42}, {"distance_Å": 1.5, "r²SCAN": 27.27, "LDA": 26.3, "PBE0": 27.99, "ωB97M-V": 28.51, "Hartree–Fock": 31.26, "MP2": 28.39, "CCSD(T)": 28.98, "ZBL": 32.71, "Kr–C": 23.01, "Molière": 28.42}, {"distance_Å": 1.6, "r²SCAN": 18.71, "LDA": 17.92, "PBE0": 19.39, "ωB97M-V": 19.88, "Hartree–Fock": 22.38, "MP2": 19.81, "CCSD(T)": 20.31, "ZBL": 23.54, "Kr–C": 15.5, "Molière": 18.68}, {"distance_Å": 1.8, "r²SCAN": 8.647, "LDA": 8.143, "PBE0": 9.253, "ωB97M-V": 9.714, "Hartree–Fock": 11.78, "MP2": 9.711, "CCSD(T)": 10.06, "ZBL": 12.64, "Kr–C": 7.126, "Molière": 8.164}, {"distance_Å": 2.0, "r²SCAN": 3.718, "LDA": 3.399, "PBE0": 4.253, "ωB97M-V": 4.702, "Hartree–Fock": 6.191, "MP2": 4.725, "CCSD(T)": 4.97, "ZBL": 7.054, "Kr–C": 3.32, "Molière": 3.613}, {"distance_Å": 2.2, "r²SCAN": 1.288, "LDA": 1.093, "PBE0": 1.761, "ωB97M-V": 2.195, "Hartree–Fock": 3.075, "MP2": 2.235, "CCSD(T)": 2.403, "ZBL": 4.061, "Kr–C": 1.563, "Molière": 1.615}, {"distance_Å": 2.4, "r²SCAN": -0.211, "LDA": -0.212, "PBE0": 0.284, "ωB97M-V": 0.855, "Hartree–Fock": 1.319, "MP2": 0.772, "CCSD(T)": 0.903, "ZBL": 2.393, "Kr–C": 0.742, "Molière": 0.728}, {"distance_Å": 2.6, "r²SCAN": -1.003, "LDA": -0.925, "PBE0": -0.528, "ωB97M-V": 0.063, "Hartree–Fock": 0.351, "MP2": -0.012, "CCSD(T)": 0.082, "ZBL": 1.436, "Kr–C": 0.355, "Molière": 0.33}], "closest_approach": {"about": "The turning point of a head-on collision with that energy in the centre-of-mass frame, by interpolating each method's energies.", "values": [{"energy_eV": 1, "distance_Å": {"r²SCAN": 2.231, "LDA": 2.211, "PBE0": 2.289, "ωB97M-V": 2.375, "Hartree–Fock": 2.45, "MP2": 2.364, "CCSD(T)": 2.384, "ZBL": 2.745, "Kr–C": 2.32, "Molière": 2.32}, "formulas'_errors_in_%_of_r²SCAN's_distance": {"ZBL": 23.0, "Kr–C": 4.0, "Molière": 4.0}, "of_the_methods_but_Hartree–Fock": {"spread_in_%_of_r²SCAN's_distance": 7.8, "against_ZBL": "all stop the atoms closer together"}}, {"energy_eV": 3, "distance_Å": {"r²SCAN": 2.047, "LDA": 2.026, "PBE0": 2.086, "ωB97M-V": 2.121, "Hartree–Fock": 2.207, "MP2": 2.127, "CCSD(T)": 2.143, "ZBL": 2.314, "Kr–C": 2.027, "Molière": 2.046}, "formulas'_errors_in_%_of_r²SCAN's_distance": {"ZBL": 13.0, "Kr–C": -1.0, "Molière": -0.1}, "of_the_methods_but_Hartree–Fock": {"spread_in_%_of_r²SCAN's_distance": 5.7, "against_ZBL": "all stop the atoms closer together"}}, {"energy_eV": 10, "distance_Å": {"r²SCAN": 1.763, "LDA": 1.749, "PBE0": 1.779, "ωB97M-V": 1.792, "Hartree–Fock": 1.851, "MP2": 1.792, "CCSD(T)": 1.802, "ZBL": 1.879, "Kr–C": 1.712, "Molière": 1.751}, "formulas'_errors_in_%_of_r²SCAN's_distance": {"ZBL": 6.6, "Kr–C": -2.9, "Molière": -0.7}, "of_the_methods_but_Hartree–Fock": {"spread_in_%_of_r²SCAN's_distance": 3.0, "against_ZBL": "all stop the atoms closer together"}}, {"energy_eV": 30, "distance_Å": {"r²SCAN": 1.475, "LDA": 1.465, "PBE0": 1.481, "ωB97M-V": 1.486, "Hartree–Fock": 1.512, "MP2": 1.485, "CCSD(T)": 1.49, "ZBL": 1.526, "Kr–C": 1.434, "Molière": 1.487}, "formulas'_errors_in_%_of_r²SCAN's_distance": {"ZBL": 3.5, "Kr–C": -2.8, "Molière": 0.9}, "of_the_methods_but_Hartree–Fock": {"spread_in_%_of_r²SCAN's_distance": 1.7, "against_ZBL": "all stop the atoms closer together"}}, {"energy_eV": 100, "distance_Å": {"r²SCAN": 1.156, "LDA": 1.151, "PBE0": 1.158, "ωB97M-V": 1.16, "Hartree–Fock": 1.17, "MP2": 1.16, "CCSD(T)": 1.162, "ZBL": 1.188, "Kr–C": 1.141, "Molière": 1.207}, "formulas'_errors_in_%_of_r²SCAN's_distance": {"ZBL": 2.8, "Kr–C": -1.3, "Molière": 4.4}, "of_the_methods_but_Hartree–Fock": {"spread_in_%_of_r²SCAN's_distance": 0.9, "against_ZBL": "all stop the atoms closer together"}}, {"energy_eV": 300, "distance_Å": {"r²SCAN": 0.899, "LDA": 0.896, "PBE0": 0.899, "ωB97M-V": 0.9, "Hartree–Fock": 0.904, "MP2": 0.901, "CCSD(T)": 0.902, "ZBL": 0.921, "Kr–C": 0.892, "Molière": 0.961}, "formulas'_errors_in_%_of_r²SCAN's_distance": {"ZBL": 2.4, "Kr–C": -0.7, "Molière": 7.0}, "of_the_methods_but_Hartree–Fock": {"spread_in_%_of_r²SCAN's_distance": 0.6, "against_ZBL": "all stop the atoms closer together"}}, {"energy_eV": 1000, "distance_Å": {"r²SCAN": 0.659, "LDA": 0.657, "PBE0": 0.659, "ωB97M-V": 0.659, "Hartree–Fock": 0.661, "MP2": 0.66, "CCSD(T)": 0.66, "ZBL": 0.668, "Kr–C": 0.65, "Molière": 0.708}, "formulas'_errors_in_%_of_r²SCAN's_distance": {"ZBL": 1.4, "Kr–C": -1.3, "Molière": 7.5}, "of_the_methods_but_Hartree–Fock": {"spread_in_%_of_r²SCAN's_distance": 0.4, "against_ZBL": "all stop the atoms closer together"}}, {"energy_eV": 3000, "distance_Å": {"r²SCAN": 0.4672, "LDA": 0.4666, "PBE0": 0.4671, "ωB97M-V": 0.4673, "Hartree–Fock": 0.4678, "MP2": 0.4676, "CCSD(T)": 0.4677, "ZBL": 0.4748, "Kr–C": 0.4645, "Molière": 0.4994}, "formulas'_errors_in_%_of_r²SCAN's_distance": {"ZBL": 1.6, "Kr–C": -0.6, "Molière": 6.9}, "of_the_methods_but_Hartree–Fock": {"spread_in_%_of_r²SCAN's_distance": 0.2, "against_ZBL": "all stop the atoms closer together"}}]}, "momentum_transfer_cross_section": {"about": "The classical scattering integral of 1 − cos θ over the impact area, at that energy in the centre-of-mass frame, by our own quadrature. A calculated curve counts only where it's positive, so the pair's attraction is left out. The nuclear stopping is the energy that the moving atom loses to one at rest, integrated over the impact area, and so is that area times half its loss in a head-on collision. It's for the elements' mean masses, and leaves out electronic stopping.", "values": [{"energy_eV": 100, "area_Å²": {"r²SCAN": 4.92, "LDA": 4.87, "PBE0": 4.94, "ωB97M-V": 4.95, "Hartree–Fock": 5.06, "MP2": 4.95, "CCSD(T)": 4.97, "ZBL": 5.15, "Kr–C": 4.7, "Molière": 5.19}, "formulas'_errors_in_%_of_r²SCAN's_area": {"ZBL": 4.7, "Kr–C": -4.4, "Molière": 5.5}, "nuclear_stopping": {"Ga on Ba": {"energy_in_the_laboratory_eV": 151, "eV_Å²": {"r²SCAN": 331.0, "ZBL": 347.0}}, "Ba on Ga": {"energy_in_the_laboratory_eV": 297, "eV_Å²": {"r²SCAN": 652.0, "ZBL": 683.0}}}}, {"energy_eV": 300, "area_Å²": {"r²SCAN": 3.01, "LDA": 2.99, "PBE0": 3.01, "ωB97M-V": 3.02, "Hartree–Fock": 3.05, "MP2": 3.02, "CCSD(T)": 3.03, "ZBL": 3.16, "Kr–C": 2.96, "Molière": 3.39}, "formulas'_errors_in_%_of_r²SCAN's_area": {"ZBL": 5.1, "Kr–C": -1.5, "Molière": 12.7}, "nuclear_stopping": {"Ga on Ba": {"energy_in_the_laboratory_eV": 452, "eV_Å²": {"r²SCAN": 608.0, "ZBL": 639.0}}, "Ba on Ga": {"energy_in_the_laboratory_eV": 891, "eV_Å²": {"r²SCAN": 1200.0, "ZBL": 1260.0}}}}, {"energy_eV": 1000, "area_Å²": {"r²SCAN": 1.67, "LDA": 1.67, "PBE0": 1.67, "ωB97M-V": 1.68, "Hartree–Fock": 1.68, "MP2": 1.68, "CCSD(T)": 1.68, "ZBL": 1.72, "Kr–C": 1.63, "Molière": 1.93}, "formulas'_errors_in_%_of_r²SCAN's_area": {"ZBL": 3.1, "Kr–C": -2.3, "Molière": 15.4}, "nuclear_stopping": {"Ga on Ba": {"energy_in_the_laboratory_eV": 1508, "eV_Å²": {"r²SCAN": 1130.0, "ZBL": 1160.0}}, "Ba on Ga": {"energy_in_the_laboratory_eV": 2970, "eV_Å²": {"r²SCAN": 2220.0, "ZBL": 2290.0}}}}, {"energy_eV": 3000, "area_Å²": {"r²SCAN": 0.881, "LDA": 0.878, "PBE0": 0.88, "ωB97M-V": 0.881, "Hartree–Fock": 0.884, "MP2": 0.883, "CCSD(T)": 0.883, "ZBL": 0.909, "Kr–C": 0.867, "Molière": 1.02}, "formulas'_errors_in_%_of_r²SCAN's_area": {"ZBL": 3.2, "Kr–C": -1.5, "Molière": 16.1}, "nuclear_stopping": {"Ga on Ba": {"energy_in_the_laboratory_eV": 4523, "eV_Å²": {"r²SCAN": 1780.0, "ZBL": 1840.0}}, "Ba on Ga": {"energy_in_the_laboratory_eV": 8909, "eV_Å²": {"r²SCAN": 3500.0, "ZBL": 3620.0}}}}]}, "electronic_states": {"about": "In r²SCAN. The screening is the energy as a share of the bare nuclei's repulsion. The spin is the excess of electrons with one spin over those with the other, or 2S. Where S² is well over S(S + 1), the determinant mixes several spin states, and its spin needn't be the true ground state's. Other methods' spins are given where their lowest configuration's differs. A dipole is positive if the second atom's end is. The next configuration's energy is over the lowest's, and is given only where one that was run lies within 1 eV. It has to differ in its numbers of σ, π, δ or φ electrons, or of doubly filled orbitals.", "values": [{"distance_Å": 0.3, "screening": 0.122, "electrons": "32 σ, 36 π, 15 δ, 4 φ", "spin": 1, "S²": 0.75, "highest_filled_level_eV": -2.36, "dipole_D": 1.3, "spin_in_other_methods": {"Hartree–Fock": 3}, "next_configuration_eV": 0.4, "starts_tried": 13}, {"distance_Å": 0.35, "screening": 0.0963, "electrons": "32 σ, 36 π, 15 δ, 4 φ", "spin": 1, "S²": 0.75, "highest_filled_level_eV": -2.48, "dipole_D": 1.02, "starts_tried": 16}, {"distance_Å": 0.4, "screening": 0.0767, "electrons": "32 σ, 36 π, 15 δ, 4 φ", "spin": 1, "S²": 0.75, "highest_filled_level_eV": -1.85, "dipole_D": 0.78, "spin_in_other_methods": {"Hartree–Fock": 3}, "next_configuration_eV": 0.03, "starts_tried": 21}, {"distance_Å": 0.45, "screening": 0.0606, "electrons": "34 σ, 36 π, 14 δ, 3 φ", "spin": 3, "S²": 3.75, "highest_filled_level_eV": -4.03, "dipole_D": -0.78, "next_configuration_eV": 0.97, "starts_tried": 26}, {"distance_Å": 0.5, "screening": 0.0486, "electrons": "34 σ, 36 π, 15 δ, 2 φ", "spin": 3, "S²": 3.76, "highest_filled_level_eV": -3.09, "dipole_D": -1.85, "next_configuration_eV": 0.81, "starts_tried": 23}, {"distance_Å": 0.6, "screening": 0.0327, "electrons": "35 σ, 38 π, 14 δ", "spin": 5, "S²": 8.75, "highest_filled_level_eV": -3.33, "dipole_D": 2.66, "spin_in_other_methods": {"ωB97M-V": 1, "CCSD(T)": 1}, "next_configuration_eV": 0.4, "starts_tried": 28}, {"distance_Å": 0.7, "screening": 0.0227, "electrons": "36 σ, 38 π, 13 δ", "spin": 3, "S²": 3.77, "highest_filled_level_eV": -3.71, "dipole_D": 1.96, "next_configuration_eV": 0.08, "starts_tried": 25}, {"distance_Å": 0.8, "screening": 0.0156, "electrons": "36 σ, 38 π, 13 δ", "spin": 3, "S²": 3.78, "highest_filled_level_eV": -2.86, "dipole_D": 1.73, "spin_in_other_methods": {"LDA": 1, "ωB97M-V": 1, "MP2": 1, "CCSD(T)": 1}, "next_configuration_eV": 0.15, "starts_tried": 20}, {"distance_Å": 0.9, "screening": 0.0107, "electrons": "36 σ, 39 π, 12 δ", "spin": 1, "S²": 0.77, "highest_filled_level_eV": -2.9, "dipole_D": 2.84, "next_configuration_eV": 0.59, "starts_tried": 15}, {"distance_Å": 1.0, "screening": 0.00757, "electrons": "36 σ, 39 π, 12 δ", "spin": 1, "S²": 0.77, "highest_filled_level_eV": -3.02, "dipole_D": 3.92, "next_configuration_eV": 0.86, "starts_tried": 14}, {"distance_Å": 1.1, "screening": 0.00549, "electrons": "36 σ, 39 π, 12 δ", "spin": 1, "S²": 0.76, "highest_filled_level_eV": -3.1, "dipole_D": 4.83, "next_configuration_eV": 0.95, "starts_tried": 14}, {"distance_Å": 1.2, "screening": 0.00405, "electrons": "36 σ, 39 π, 12 δ", "spin": 1, "S²": 0.76, "highest_filled_level_eV": -3.14, "dipole_D": 5.47, "starts_tried": 14}, {"distance_Å": 1.3, "screening": 0.003, "electrons": "36 σ, 39 π, 12 δ", "spin": 1, "S²": 0.76, "highest_filled_level_eV": -3.12, "dipole_D": 5.9, "starts_tried": 14}, {"distance_Å": 1.4, "screening": 0.00222, "electrons": "36 σ, 39 π, 12 δ", "spin": 1, "S²": 0.76, "highest_filled_level_eV": -3.08, "dipole_D": 6.2, "starts_tried": 14}, {"distance_Å": 1.5, "screening": 0.00164, "electrons": "36 σ, 39 π, 12 δ", "spin": 1, "S²": 0.76, "highest_filled_level_eV": -3.01, "dipole_D": 6.42, "starts_tried": 14}, {"distance_Å": 1.6, "screening": 0.0012, "electrons": "36 σ, 39 π, 12 δ", "spin": 1, "S²": 0.76, "highest_filled_level_eV": -2.92, "dipole_D": 6.57, "next_configuration_eV": 0.99, "starts_tried": 14}, {"distance_Å": 1.8, "screening": 0.000623, "electrons": "36 σ, 39 π, 12 δ", "spin": 1, "S²": 0.76, "highest_filled_level_eV": -2.69, "dipole_D": 6.78, "next_configuration_eV": 0.71, "starts_tried": 14}, {"distance_Å": 2.0, "screening": 0.000297, "electrons": "36 σ, 39 π, 12 δ", "spin": 1, "S²": 0.76, "highest_filled_level_eV": -2.46, "dipole_D": 7.02, "spin_in_other_methods": {"Hartree–Fock": 3}, "next_configuration_eV": 0.43, "starts_tried": 14}, {"distance_Å": 2.2, "screening": 0.000113, "electrons": "36 σ, 39 π, 12 δ", "spin": 1, "S²": 0.76, "highest_filled_level_eV": -2.27, "dipole_D": 7.39, "spin_in_other_methods": {"Hartree–Fock": 3}, "next_configuration_eV": 0.07, "starts_tried": 16}, {"distance_Å": 2.4, "screening": -2.03e-05, "electrons": "37 σ, 38 π, 12 δ", "spin": 3, "S²": 3.76, "highest_filled_level_eV": -2.87, "dipole_D": 3.01, "next_configuration_eV": 0.37, "starts_tried": 17}, {"distance_Å": 2.6, "screening": -0.000104, "electrons": "37 σ, 38 π, 12 δ", "spin": 3, "S²": 3.76, "highest_filled_level_eV": -3.03, "dipole_D": 4.11, "next_configuration_eV": 0.73, "starts_tried": 18}]}, "convergence_with_the_basis": [{"distance_Å": 0.45, "r²SCAN_eV": {"double_zeta": 3422.8, "triple_zeta": 3365.7, "quadruple_zeta": 3346.5}, "triple_over_quadruple_in_%": 0.6}, {"distance_Å": 0.9, "r²SCAN_eV": {"double_zeta": 302.7, "triple_zeta": 298.1, "quadruple_zeta": 297.1}, "triple_over_quadruple_in_%": 0.3}, {"distance_Å": 1.5, "r²SCAN_eV": {"double_zeta": 27.55, "triple_zeta": 27.27, "quadruple_zeta": 27.04}, "triple_over_quadruple_in_%": 0.9}, {"distance_Å": 2.0, "r²SCAN_eV": {"double_zeta": 3.851, "triple_zeta": 3.718, "quadruple_zeta": 3.666}, "triple_over_quadruple_in_%": 1.4}], "against_VASP": {"about": "How close VASP's PAW files can come. These are other runs than those above: r²SCAN without spin and with Fermi smearing of 0.3 eV, for the pair and its atoms, so that both codes treat spin and occupations alike. The values are free energies. VASP had its PBE-made files, a cubic box of 11 Å and the stated cutoff. Its error is against PySCF with all electrons, and includes those of its frozen cores, its overlapping spheres, its cutoff and its box, and that of PySCF's basis. The box's reached 3.5% in tests with Cs, at 3 eV. VASP's error is given as a percentage only where the all-electron repulsion is over 3 eV. A null is a run that didn't converge or finish, as VASP's may not where its spheres overlap far.", "values": [{"distance_Å": 1.0, "all_electrons_eV": 189.4, "VASP_eV": {"Ga and Ba_sv at 400 eV": 131.8, "Ga_d and Ba_sv at 400 eV": 287.7, "Ga_sv_GW and Ba_sv_GW at 900 eV": 232.5}, "error_in_%": {"Ga and Ba_sv at 400 eV": -30.4, "Ga_d and Ba_sv at 400 eV": 51.9, "Ga_sv_GW and Ba_sv_GW at 900 eV": 22.8}}, {"distance_Å": 1.1, "all_electrons_eV": 124.9, "VASP_eV": {"Ga and Ba_sv at 400 eV": 99.99, "Ga_d and Ba_sv at 400 eV": 195.9, "Ga_sv_GW and Ba_sv_GW at 900 eV": 146.8}, "error_in_%": {"Ga and Ba_sv at 400 eV": -20.0, "Ga_d and Ba_sv at 400 eV": 56.8, "Ga_sv_GW and Ba_sv_GW at 900 eV": 17.5}}, {"distance_Å": 1.2, "all_electrons_eV": 84.5, "VASP_eV": {"Ga and Ba_sv at 400 eV": 75.52, "Ga_d and Ba_sv at 400 eV": 132.1, "Ga_sv_GW and Ba_sv_GW at 900 eV": 93.6}, "error_in_%": {"Ga and Ba_sv at 400 eV": -10.6, "Ga_d and Ba_sv at 400 eV": 56.4, "Ga_sv_GW and Ba_sv_GW at 900 eV": 10.8}}, {"distance_Å": 1.3, "all_electrons_eV": 57.87, "VASP_eV": {"Ga and Ba_sv at 400 eV": 56.71, "Ga_d and Ba_sv at 400 eV": 87.84, "Ga_sv_GW and Ba_sv_GW at 900 eV": 60.89}, "error_in_%": {"Ga and Ba_sv at 400 eV": -2.0, "Ga_d and Ba_sv at 400 eV": 51.8, "Ga_sv_GW and Ba_sv_GW at 900 eV": 5.2}}, {"distance_Å": 1.4, "all_electrons_eV": 39.8, "VASP_eV": {"Ga and Ba_sv at 400 eV": 42.12, "Ga_d and Ba_sv at 400 eV": 57.48, "Ga_sv_GW and Ba_sv_GW at 900 eV": 40.58}, "error_in_%": {"Ga and Ba_sv at 400 eV": 5.8, "Ga_d and Ba_sv at 400 eV": 44.4, "Ga_sv_GW and Ba_sv_GW at 900 eV": 2.0}}, {"distance_Å": 1.5, "all_electrons_eV": 27.38, "VASP_eV": {"Ga and Ba_sv at 400 eV": 30.74, "Ga_d and Ba_sv at 400 eV": 37.2, "Ga_sv_GW and Ba_sv_GW at 900 eV": 27.54}, "error_in_%": {"Ga and Ba_sv at 400 eV": 12.3, "Ga_d and Ba_sv at 400 eV": 35.9, "Ga_sv_GW and Ba_sv_GW at 900 eV": 0.6}}, {"distance_Å": 1.6, "all_electrons_eV": 18.82, "VASP_eV": {"Ga and Ba_sv at 400 eV": 21.98, "Ga_d and Ba_sv at 400 eV": 24.01, "Ga_sv_GW and Ba_sv_GW at 900 eV": 18.86}, "error_in_%": {"Ga and Ba_sv at 400 eV": 16.8, "Ga_d and Ba_sv at 400 eV": 27.6, "Ga_sv_GW and Ba_sv_GW at 900 eV": 0.2}}, {"distance_Å": 1.8, "all_electrons_eV": 8.753, "VASP_eV": {"Ga and Ba_sv at 400 eV": 10.58, "Ga_d and Ba_sv at 400 eV": 10.18, "Ga_sv_GW and Ba_sv_GW at 900 eV": 8.799}, "error_in_%": {"Ga and Ba_sv at 400 eV": 20.8, "Ga_d and Ba_sv at 400 eV": 16.3, "Ga_sv_GW and Ba_sv_GW at 900 eV": 0.5}}, {"distance_Å": 2.0, "all_electrons_eV": 3.806, "VASP_eV": {"Ga and Ba_sv at 400 eV": 4.65, "Ga_d and Ba_sv at 400 eV": 4.359, "Ga_sv_GW and Ba_sv_GW at 900 eV": 3.866}, "error_in_%": {"Ga and Ba_sv at 400 eV": 22.2, "Ga_d and Ba_sv at 400 eV": 14.5, "Ga_sv_GW and Ba_sv_GW at 900 eV": 1.6}}, {"distance_Å": 2.2, "all_electrons_eV": 1.318, "VASP_eV": {"Ga and Ba_sv at 400 eV": 1.714, "Ga_d and Ba_sv at 400 eV": 1.628, "Ga_sv_GW and Ba_sv_GW at 900 eV": 1.387}}]}, "run_times": ["a free atom's levels in PySCF, in r²SCAN and then Hartree–Fock, to choose its frozen core, 2 runs (1 atoms): 3 to 6 s each on 16 vCPUs (AMD EPYC).", "all-electron runs of a free atom in PySCF: a search of its configurations in r²SCAN, and then LDA, PBE0, ωB97M-V, Hartree–Fock, MP2 and CCSD(T), 2 runs (1 atoms): 23 to 113 s each on 16 vCPUs (AMD EPYC).", "all-electron runs of the pair at each distance in PySCF: a search of its configurations in r²SCAN, and then LDA, PBE0, ωB97M-V, Hartree–Fock, MP2 and CCSD(T) (2 atoms): 5,360 s on 32 vCPUs (AMD EPYC).", "a search of the pair's configurations, in all-electron Hartree–Fock in PySCF (2 atoms): 2,500 s on 16 vCPUs (AMD EPYC).", "all-electron r²SCAN single points without spin in PySCF, of the pair and its atoms (2 atoms): 122 s on 16 vCPUs (AMD EPYC)."]}